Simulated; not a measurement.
{"formula": "CsOsRhP2", "space_group": "I-4m2", "property": "plasma frequency and Fermi velocity", "method": {"name": "r²SCAN", "program": "The DFT code and BoltzTraP2 26.3.1", "known_error": "In our tests on 28 metals, its plasma frequencies missed the measured ones by 13% in the median and were mostly too high, most of all in the magnets Fe and FeSn, at 1.7 and 2.6 times the measured."}, "notes": ["BoltzTraP2 interpolated the bands from 525 irreducible k-points. The sums over the Fermi surface are at 300 K, without spin–orbit coupling. The plasma frequency is Drude's, unscreened. All electrons are taken to have one mean free path λ, which isn't calculated. Correlations that make electrons heavier are left out."], "structure": {"cell": {"a": 3.97, "c": 14.421}, "sites": [["Cs", "2a", 0, 0, 0], ["Os", "2c", 0, 0.5, 0.25], ["Rh", "2d", 0, 0.5, 0.75], ["P", "4e", 0, 0, 0.334]], "relaxed_in": "r²SCAN", "starting_structure": "a calculated one from the Open Quantum Materials Database"}, "values": {"plasma_frequency_eV": 2.61, "rms_fermi_velocity_1e5_m_per_s": 4.85, "resistivity_times_mean_free_path_1e-16_ohm_m2": 37.5, "lowest_plasma_frequency_eV": 0.75, "highest_plasma_frequency_eV": 3.16, "resistivity_times_mean_free_path_along_best_axis_1e-16_ohm_m2": 26.3, "resistivity_times_mean_free_path_along_worst_axis_1e-16_ohm_m2": 265}, "ground_state": {"method": "r²SCAN", "program": "dft", "energy_above_hull_meV_per_atom": 0, "magnetic_order": "none"}, "notes_on_the_results": {"notes": ["The plasma frequency is 3.16 eV in the ab plane and 0.75 along c, with a root mean square of 2.61. On their own k-mesh, these sums have 0.25 states per eV and atom at the Fermi level.", "The resistivity times λ is 26.3 × 10⁻¹⁶ Ω m² in the ab plane and 265 along c, with a harmonic mean of 37.5."]}, "run_times": {"this_property": ["r²SCAN single point with band energies, 4 runs (5 atoms, 400 k-points): from 14 s (bands at 87 k-points) to 30 s (bands at 320 k-points) on 4 vCPUs (Intel Xeon), summing to 89 s.", "r²SCAN single point with band energies (5 atoms, 400 k-points, bands at 525 k-points): 12 s on 16 vCPUs (Intel Xeon).", "BoltzTraP2, band interpolation and Boltzmann transport, 3 runs (5 atoms, 5 bands): from 4 s (161 irreducible k-points) to 6 s (525 irreducible k-points) on 4 vCPUs (AMD EPYC), summing to 15 s.", "Together these used 10 vCPU-minutes."]}}